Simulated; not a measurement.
{"formula": "MnRuAl2", "space_group": "P4/mmm", "property": "magnetic ground state among collinear orders", "method": {"name": "r²SCAN", "program": "dft", "known_error": "On metals of V to Ni other than oxides and halides in our tests, it told rightly whether a magnet has a net moment or is an antiferromagnet in 82 of 96, made strong magnets' net moments 14% too large on average, and gave moments to 13 of 22 that have no magnetic order. Its competing phases and elements may have used any of our builds. Put on one zero, their energies agreed within 0.13 meV per atom in nine of ten, but about one magnetic run in fifty ended in another state."}, "notes": ["The moments are spins alone, and a site's is that within a sphere whose radius is about 0.4 of its atom's shortest bond.", "Plain r²SCAN's moments in the antiferromagnetic metals that we tested were about right where the measured ones are large, but 1 to 2 μB too high where those are about 2 μB or less. Plain r²SCAN also gives moments, small or large, to many metals that have no magnetic order."], "caution": "Some of these results are doubtful; see the notes after them.", "values": {"magnetic_order": "antiferromagnetic", "kind_of_order_is_decided_in_this_method": true, "net_moment_μB_per_formula_unit": 0.0, "site_moments_μB": {"Mn": [3.42, -3.42]}, "list_of_orders": [{"order": "the ground state's order (spins opposed in half of the Mn–Mn pairs at 3.05 Å, all at 4.31 Å and all at 5.85 Å)", "energy_meV_per_magnetic_atom": -86}, {"order": "spins opposed in all of the Mn–Mn pairs at 3.05 Å, none at 4.31 Å and all at 5.85 Å", "energy_meV_per_magnetic_atom": -46}, {"order": "spins opposed in half of the Mn–Mn pairs at 3.05 Å, all at 4.31 Å and none at 5.85 Å", "energy_meV_per_magnetic_atom": -38}, {"order": "spins opposed in none of the Mn–Mn pairs at 3.05 Å, none at 4.31 Å and all at 5.85 Å", "energy_meV_per_magnetic_atom": -30}, {"order": "parallel spins", "energy_meV_per_magnetic_atom": 0}]}, "structure": {"cell": {"a": 3.09, "c": 5.725}, "sites": [["Mn", "1a", 0, 0, 0], ["Ru", "1b", 0, 0, 0.5], ["Al", "2h", 0.5, 0.5, 0.261]], "relaxed_in": "r²SCAN", "starting_structure": "a calculated one from the Alexandria database"}, "ground_state": {"method": "r²SCAN", "program": "dft", "energy_above_hull_meV_per_atom": 8}, "notes_on_the_results": {"notes": ["By their coarse meshes of k-points, the list's energies can be several meV off.", "Spins are opposed in half of the Mn–Mn pairs at 3.09 Å and in all at 4.37 Å. The spins form alternating (101) layers, 2.7 Å apart.", "This is the lowest state found from seven collinear starts. The list's distances and energies, per Mn, are from rougher runs with fewer k-points, on the structure relaxed from parallel spins. With the two compared states relaxed and with the full k-points, this state lies 110 meV per Mn below parallel spins. The list leaves out further states, from −20 up.", "In its magnetic order, a distortion strains the crystal by up to 0.5%, which is averaged out in the structure that is given."]}}